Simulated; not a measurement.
{"formula": "Ba3Pd2Ag2Zn4", "space_group": "P-3m1", "property": "orbital make-up of the electronic states", "method": {"name": "r²SCAN, with Löwdin's projections of the states", "program": "our DFT code", "known_error": "In our tests on 61 crystals, our DFT code and VASP agreed within 0.05 eV on a centre and 1 point on a share nine times in ten, but another choice of orbitals often changes a share by 10 to 60% of itself, and typically moves a centre by 0.1 eV, or by 0.3 for an early metal's d and 0.7 for a metal's p."}, "notes": ["Our DFT code projects the states on free atoms' orbitals, made orthogonal by Löwdin's method, and our own script averages over energy, so counts and shares are approximate.", "A shell's centre is the mean energy of the middle 80% of its filled states, over all its element's atoms, and its marks are the means around their 10% and 90% points. Its count includes its share of the bonds, so a formally empty shell has one too.", "In our tests against measurement (in arXiv:1505.05245 and arXiv:2007.11150), r²SCAN put the d states of Zn and Cd 1.6 to 3.2 eV too high.", "Energies are from the Fermi level, and states are counted down to −12 eV, or −17 for Ba 5p and Zn 3d. A shell may have gaps between its marks, so its centre is a mean and needn't be a level. Weight in a distant band can pull a mark far out, and the centre too.", "Densities of states are of both spins, and are converged to about 5%, except beside narrow peaks and in dips. Those at the Fermi level are averaged over about 0.1 eV, so beside a steep edge they take in its tail.", "The empty d shell of Ba is projected on for the shares, and not for the counts.", "The d shell of Ba is wide enough to take in part of the neighbours' states, so its weight at the Fermi level can be too high.", "These states are calculated without spin–orbit coupling, which would split Ba 5p."], "caution": "Some of these results are doubtful; see the notes after them.", "values": {"filled_shells": {"Ba 5p": {"electrons_per_atom": 6.0, "centre_eV": -13.96, "lower_mark_eV": -14.1, "upper_mark_eV": -13.8}, "Pd 4d": {"electrons_per_atom": 9.7, "centre_eV": -2.8, "lower_mark_eV": -3.6, "upper_mark_eV": -2.3}, "Ag 4d": {"electrons_per_atom": 9.9, "centre_eV": -5.13, "lower_mark_eV": -6.1, "upper_mark_eV": -4.7}, "Zn 3d": {"electrons_per_atom": 10.0, "centre_eV": -7.48, "lower_mark_eV": -7.6, "upper_mark_eV": -7.3}}, "states_at_the_fermi_level_per_eV_per_atom": 0.34, "mean_states_per_eV_per_atom_in_ranges_from_the_fermi_level": {"−1.5 to 0 eV": 0.34, "−0.3 to 0 eV": 0.31, "0 to 0.3 eV": 0.51, "0 to 1.5 eV": 0.73}, "shares_at_the_fermi_level_percent": {"Ba 5d": 39, "Pd 4d": 5, "Ag 4d": 1, "the rest": 55}, "states_at_the_fermi_level_per_eV_per_atom_of_its_element": {"Ba 5d": 0.49, "Pd 4d": 0.09, "Ag 4d": 0.023, "Zn 3d": 0.003}}, "structure": {"cell": {"a": 4.516, "c": 16.474}, "sites": [["Ba", "1a", 0, 0, 0], ["Ba", "2c", 0, 0, 0.2763], ["Pd", "2d", "1/3", "2/3", 0.1368], ["Ag", "2d", "1/3", "2/3", 0.583], ["Zn", "2d", "1/3", "2/3", 0.4245], ["Zn", "2d", "1/3", "2/3", 0.8616]], "relaxed_in": "r²SCAN", "starting_structure": "a calculated one from the Alexandria database"}, "ground_state": {"method": "r²SCAN", "program": "our DFT code", "energy_above_hull_meV_per_atom": 116, "magnetic_order": "none"}, "notes_on_the_results": {"notes": ["Within 1.5 eV of the Fermi level the density of states, per eV and atom and averaged over about 0.1 eV, is highest (1.05) at +1.40 eV. Within 1.5 eV of the Fermi level it is lowest (0.30) at −0.10 eV.", "The rest of the states lies in shells that aren't named, such as most elements' outer s, or in no orbital, as between the atoms. At the Fermi level it is so large that the named shells are a poor description. Most metals' empty p shells aren't projected on, so their neighbours' counts and shares take in part of that weight."]}, "run_times": {"this_property": ["Our DFT code, r²SCAN single point with density of states, 2 runs (11 atoms, 243 k-points, 1,156-point k-mesh for the density of states): 35 to 42 s each on 16 vCPUs (Intel Xeon).", "Of these, the runs added for the analysis of the shells (methods run: r²SCAN) used 9.3 vCPU-minutes.", "Of these, the runs added for the analysis of the Fermi level (methods run: r²SCAN) used 11 vCPU-minutes.", "A calculation may also rest on runs that weren't added for it."]}}